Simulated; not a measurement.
{"formula": "SrCu2Si2", "space_group": "I4/mmm", "property": "plasma frequency and Fermi velocity", "method": {"name": "r²SCAN", "program": "The DFT code and BoltzTraP2 26.3.1", "known_error": "In our tests on 28 metals, its plasma frequencies missed the measured ones by 13% in the median and were mostly too high, most of all in the magnets Fe and FeSn, at 1.7 and 2.6 times the measured."}, "notes": ["BoltzTraP2 interpolated the bands from 264 irreducible k-points. The sums over the Fermi surface are at 300 K, without spin–orbit coupling. The plasma frequency is Drude's, unscreened. All electrons are taken to have one mean free path λ, which isn't calculated. Correlations that make electrons heavier are left out."], "values": {"plasma_frequency_eV": 5.86, "rms_fermi_velocity_1e5_m_per_s": 8.6, "resistivity_times_mean_free_path_1e-16_ohm_m2": 12.5, "lowest_plasma_frequency_eV": 5.45, "highest_plasma_frequency_eV": 6.62, "resistivity_times_mean_free_path_along_best_axis_1e-16_ohm_m2": 10.3, "resistivity_times_mean_free_path_along_worst_axis_1e-16_ohm_m2": 13.9}, "structure": {"cell": {"a": 4.178, "c": 9.885}, "sites": [["Sr", "2a", 0, 0, 0], ["Cu", "4d", 0, 0.5, 0.25], ["Si", "4e", 0, 0, 0.3755]], "relaxed_in": "r²SCAN", "starting_structure": "a measured one from the Crystallography Open Database"}, "ground_state": {"method": "r²SCAN", "program": "dft", "energy_above_hull_meV_per_atom": 16, "magnetic_order": "none"}, "notes_on_the_results": {"notes": ["The plasma frequency is 5.45 eV in the ab plane and 6.62 along c, with a root mean square of 5.86.", "The resistivity times λ is 13.9 × 10⁻¹⁶ Ω m² in the ab plane and 10.3 along c, with a harmonic mean of 12.5."]}, "run_times": {"this_property": ["r²SCAN single point with band energies, 3 runs (5 atoms, 512 k-points): from 5 s (bands at 89 k-points) to 10 s (bands at 320 k-points) on 4 vCPUs (AMD EPYC), summing to 24 s.", "BoltzTraP2, band interpolation and Boltzmann transport, 2 runs (5 atoms, 3 bands): 5 s (89 irreducible k-points) and 5 s (264 irreducible k-points) on 4 vCPUs (AMD EPYC).", "Together these used 2.3 vCPU-minutes."]}}